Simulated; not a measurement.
{"formula": "Rb5Tl3O", "space_group": "Cmcm", "property": "effective masses", "method": {"name": "r²SCAN without spin–orbit coupling or phonons, as the bare bands' conductivity masses, averaged over each edge's carriers at 300 K", "program": "The DFT code and BoltzTraP2 26.3.1", "known_error": "In our tests against HSE06 with spin–orbit coupling, r²SCAN's mean masses were 8% off for the electrons of 12 semiconductors and 13% off for the holes of nine, which were mostly too light."}, "notes": ["A carrier's mass is the harmonic mean over directions.", "The distance to the next band is the least at one k-point, among the states within 0.1 eV of the edge.", "Spin–orbit coupling on its heavy atoms can change the masses markedly.", "Coordinates of k are in the reciprocal axes of the conventional cell."], "caution": "The crystal's structure or ground state is in some doubt; see the notes after the results.", "values": {"electron_mass_mₑ": 0.56, "electron_masses_by_direction_mₑ": {"along c": 0.36, "along b": 0.73, "along a": 0.83}, "electron_density_of_states_mass_mₑ": 0.8, "effective_density_of_conduction_states_at_300_K_per_cm3": 1.8e+19, "conduction_bottom_at": "near k = (0.4, 1, 0)", "distance_to_the_next_conduction_band_eV": 0.3, "hole_mass_mₑ": 0.86, "hole_masses_by_direction_mₑ": {"along c": 0.34, "along b": 2.4, "along a": 7.8}, "hole_density_of_states_mass_mₑ": 2.4, "effective_density_of_valence_states_at_300_K_per_cm3": 9e+19, "valence_top_at": "zone-boundary point k = (0, 0, 0.5)", "distance_to_the_next_valence_band_eV": 0.0}, "structure": {"cell": {"a": 8.717, "b": 34.181, "c": 9.144}, "sites": [["Rb", "8f", 0, 0.0514, 0.0351], ["Rb", "8f", 0, 0.1797, 0.0371], ["Rb", "8g", 0.1994, 0.4932, 0.25], ["Rb", "8g", 0.223, 0.7658, 0.25], ["Rb", "8g", 0.2401, 0.3717, 0.25], ["Tl", "8f", 0, 0.3177, 0.564], ["Tl", "8f", 0, 0.4215, 0.5468], ["Tl", "8g", 0.204, 0.626, 0.25], ["O", "4c", 0, 0.8241, 0.25], ["O", "4c", 0, 0.9902, 0.25]], "relaxed_in": "r²SCAN", "starting_structure": "a measured one from the Crystallography Open Database"}, "ground_state": {"method": "r²SCAN", "program": "dft", "energy_above_hull_meV_per_atom": 0, "magnetic_order": "none"}, "notes_on_the_results": {"notes": ["Two bands meet at the valence top, to within 5 meV.", "The remaining notes are on the crystal's structure and ground state.", "The ground state's band edges weren't searched for again with spin–orbit coupling, so its gap with that may be too wide.", "In r²SCAN, a gap as narrow as this crystal's is often half the real one, or less."]}, "run_times": {"this_property": ["r²SCAN single point with band energies, 7 runs (36 atoms, 20 k-points): from 17 s (bands at 1 k-point) to 3.6 min (bands at 320 k-points) on 16 vCPUs (AMD EPYC), summing to 12 min.", "BoltzTraP2, band interpolation and Boltzmann transport (36 atoms, 9 bands, 567 irreducible k-points): 8 s on 4 vCPUs (AMD EPYC).", "Together these used 3.3 vCPU-hours."]}}